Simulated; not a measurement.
{"formula": "KYb(SO4)2", "space_group": "P-1", "property": "band gap", "method": {"name": "HSE06, without phonons or spin–orbit coupling", "program": "dft", "known_error": "We have no test on such magnets, and in our tests on 44 magnetic insulators of 3d metals HSE06 missed the measured gap by 0.7 eV on average."}, "notes": ["The least direct gap is taken within one spin.", "Spin–orbit coupling, which is left out, splits a partly filled f shell, and may change this gap markedly.", "Coordinates of k are in the reciprocal axes of the conventional cell.", "The remaining notes are on the crystal's structure and ground state.", "r²SCAN binds trivalent Yb too weakly, by about 0.6 eV for each Yb atom beyond its usual error, and divalent YbCl₂ by 0.4, in our tests against measurement. It also puts Yb's filled 4f levels too high, which narrows the gap of a compound of divalent Yb or closes it.", "r²SCAN can choose the wrong magnetic order, or give one to a crystal that really has none."], "caution": "The crystal's structure or ground state is in some doubt; see the notes after the results.", "structure": {"cell": {"a": 5.41, "b": 6.777, "c": 8.646, "alpha": 98.14, "beta": 93.23, "gamma": 89.09}, "sites": [["K", "2i", 0.2595, 0.3358, 0.2935], ["Yb", "2i", 0.2114, 0.1963, 0.7731], ["S", "2i", 0.2532, 0.8229, 0.4331], ["S", "2i", 0.2566, 0.7278, 0.9493], ["O", "2i", 0.039, 0.6852, 0.4266], ["O", "2i", 0.0792, 0.6883, 0.0647], ["O", "2i", 0.1744, 0.9673, 0.327], ["O", "2i", 0.1926, 0.9183, 0.894], ["O", "2i", 0.244, 0.5655, 0.8159], ["O", "2i", 0.312, 0.9187, 0.5936], ["O", "2i", 0.4735, 0.7068, 0.3762], ["O", "2i", 0.4892, 0.2625, 0.9773]], "relaxed_in": "r²SCAN", "starting_structure": "a guess, made by putting other elements into another crystal's structure, and relaxing or resizing it with learned potentials"}, "values": {"band_gap_eV": 4.04, "gap_type": "indirect, but nearly direct", "valence_top_at": "zone-boundary point k = (0, 0, 0.5)", "conduction_bottom_at": "zone-boundary point k = (0.5, 0.5, 0)", "least_direct_gap_eV": 4.07, "least_direct_gap_at": "zone-boundary point k = (0, 0, 0.5)", "band_gap_with_spin_orbit_eV": null}, "ground_state": {"method": "r²SCAN", "program": "dft", "energy_above_hull_meV_per_atom": 0, "band_gap_eV": 0.65, "band_gap_with_spin_orbit_eV": 0.71, "magnetic_order": "ferromagnetic", "kind_of_order_is_decided_in_this_method": false}, "notes_on_the_results": {"notes": ["Both edges belong to the minority spin.", "HSE06 with spin–orbit coupling isn't set up here for magnets. The change that the coupling makes in r²SCAN would leave a gap of 4.10 eV, but what it does to this partly filled shell there needn't hold in HSE06.", "The remaining notes are on the crystal's structure and ground state.", "The magnetic order is undecided, since the lowest states are too close to rank with confidence."]}, "run_times": {"this_property": ["HSE06 single point with band energies (24 atoms, 24 k-points, bands at 5 k-points, spin-polarised): 13 min on 16 vCPUs (Intel Xeon)."]}}